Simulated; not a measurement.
{"formula": "Na2PaCl6", "space_group": "P4_2/mnm", "property": "refractive index and optical absorption", "method": {"name": "r²SCAN+rVV10 by independent particles, moved to HSE06's gap, without excitons, local fields, phonons or spin–orbit coupling", "program": "dft", "known_error": "We have no test on magnets, and in our tests on 54 other crystals with direct gaps over 1.2 eV, it missed the refractive index measured below the gap by 3% on average."}, "notes": ["Spin–orbit coupling, which is left out, splits a partly filled f shell, and may change the gap and this spectrum markedly.", "The onsets share the error of HSE06's gap. We have no test on such magnets, and in our tests on four magnetic dioxides of actinides HSE06 missed the measured gap by 0.3 eV on average.", "The remaining notes are on the crystal's structure and ground state.", "Few compounds of Pa have been made, so a missing competing phase is likelier than usual.", "A partly filled 5f shell has several states in r²SCAN, and a calculation can end in one that is up to 0.1 eV per atom above the lowest, with another gap and another ranking of the magnetic orders.", "r²SCAN puts the filled 5f levels of protactinium too high and the empty ones too low, so the real gap may be much wider than r²SCAN's, as it was by 1.5 to 2 eV in our tests of three dioxides.", "With spin–orbit coupling a gap in r²SCAN+rVV10 is usually too narrow, so it needn't be nearer the real one than the gap without.", "r²SCAN+rVV10 can choose the wrong magnetic order, or give one to a crystal that really has none."], "caution": "Some of these results are doubtful; see the notes after them.", "values": {"refractive_index_at_long_wavelengths": 1.64, "electronic_permittivity": 2.7, "refractive_index_at_589_nm": 1.66, "refractive_index_at_589_nm_by_polarisation": {"across c": 1.66, "along c": 1.68}, "birefringence_at_long_wavelengths": 0.019, "birefringence_at_589_nm": 0.02, "abbe_number": 46, "onset_of_direct_absorption_at_1_per_μm_eV": 4.87, "onset_above_band_gap_eV": 1.42, "onset_of_direct_absorption_at_10_per_μm_eV": 6.64, "direct_absorption_at_589_nm_per_μm": 0, "efficiency_of_an_ideal_solar_cell_0.5_μm_thick_by_direct_absorption_percent": 0.2}, "structure": {"cell": {"a": 6.412, "c": 12.277}, "sites": [["Na", "4e", 0, 0, 0.334], ["Pa", "2a", 0, 0, 0], ["Cl", "4f", 0.2926, 0.2926, 0], ["Cl", "8j", 0.3029, 0.3029, 0.3402]], "relaxed_in": "r²SCAN+rVV10", "starting_structure": "a calculated one from the Open Quantum Materials Database"}, "ground_state": {"method": "r²SCAN+rVV10", "program": "dft", "energy_above_hull_meV_per_atom": 0, "magnetic_order": "ferromagnetic", "kind_of_order_is_decided_in_this_method": false}, "notes_on_the_results": {"notes": ["Every transition is moved up by 2.13 eV, which makes the least direct gap 3.47 eV, as in HSE06. That is also its band gap, to within 0.02 eV.", "The transition across r²SCAN+rVV10's least direct gap, at A, is forbidden or nearly so: its Kane energy 2|p|²/m is under 0.01 eV. No transition at that point up to 3.0 eV higher has a mean Kane energy of 1 eV.", "Direct absorption that is under 1 per μm, but can still matter in a thick piece, begins at the least direct gap of 3.47 eV.", "Some polarisation reaches 1 per μm at 3.47 eV, and each has done so by 4.81 eV. But they don't all reach it at once until 4.96 eV. By axis, it is first reached at 4.81 eV across c and 3.47 eV along c.", "Up to 10 eV, the mean ε₂, smoothed by 0.1 eV, has peaks of 0.40 at 5.1 eV, 1.7 at 7.1 eV and 4.2 at 9.0 eV.", "The shift exceeds the gap that it corrects, so the strength of the absorption near the edge is uncertain. Where that absorption is strong, the index is uncertain too, even at long wavelengths. In a magnet one shift for all transitions is crude, and those within an ion's own shell, which colour many such crystals, are missing. With Pa, spin–orbit coupling could lower the edge by anything from almost nothing to about 1.2 eV, and no value from this spectrum is corrected for that. If p, d or f levels of Pa form a band edge, spin–orbit coupling mixes them, which can brighten a weak or forbidden transition, though not one that parity forbids, and can shrink the spread between polarisations. r²SCAN+rVV10 misplaces the f levels of Pa, so the transitions from or to them are unreliable.", "The remaining notes are on the crystal's structure and ground state.", "The ground state's moments on protactinium are the spins alone, without the orbital moments that spin–orbit coupling brings. The real moments on protactinium, and their order, may be quite different, or they may vanish.", "The magnetic order is undecided, since the lowest states are too close to rank with confidence."]}, "run_times": {"this_property": ["HSE06 single point with band energies (18 atoms, 18 k-points, bands at 4 k-points, spin-polarised): 2.3 min on 16 vCPUs (AMD EPYC 9R45).", "HSE06 single point with band energies (18 atoms, 18 k-points, bands at 4 k-points, spin-polarised): 3.0 min on 32 vCPUs (AMD EPYC).", "PBEsol+U single point, 2 runs (18 atoms, 8 k-points, spin-polarised): 15 to 24 s each on 4 vCPUs (Intel Xeon).", "PBEsol+U search for the lowest filling of the orbitals (18 atoms, 8 k-points, spin-polarised, light settings): 40 s on 4 vCPUs (Intel Xeon 6975P-C).", "r²SCAN+rVV10 single point with independent-particle optics, 2 runs (18 atoms, 96 k-points, spin-polarised): 59 s (1 k-point for the optics, 52 empty bands) and 7.5 min (114 empty bands, k·p interpolation between the k-points) on 16 vCPUs (Intel Xeon).", "Together these used 4.5 vCPU-hours."]}}